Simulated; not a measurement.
{"formula": "Ca2ZrVO6", "space_group": "C2/m", "property": "band gap", "method": {"name": "HSE06, without phonons or spin–orbit coupling", "program": "dft", "known_error": "In our tests on seven magnetic oxides of Ti or V, HSE06's gap was 0.9 to 2.2 eV wider than the measured one."}, "notes": ["Whether the gap is direct is judged in the zone of the magnetic cell, which is twice as large as the crystal's primitive cell and folds its bands.", "Excitations within a partly filled d shell can absorb light far below this gap.", "The remaining notes are on the crystal's structure and ground state.", "r²SCAN+U can choose the wrong magnetic order, or give one to a crystal that really has none.", "A U can give moments to a compound with one d electron that really has none, as it does the metal SrVO₃, and VO₂, whose ions really pair."], "values": {"band_gap_eV": 2.58, "gap_type": "indirect, but nearly direct", "least_direct_gap_eV": 2.6, "sizes_of_the_largest_moments_within_atomic_spheres_μB": {"V": 0.78}}, "structure": {"cell": {"a": 9.452, "b": 5.589, "c": 5.56, "beta": 125.61}, "sites": [["Ca", "4i", 0.2485, 0, 0.7282], ["Zr", "2a", 0, 0, 0], ["V", "2d", 0, 0.5, 0.5], ["O", "4i", 0.2656, 0, 0.1681], ["O", "8j", 0.0545, 0.2556, 0.3117]], "relaxed_in": "r²SCAN+U (U = 1 eV on V)", "starting_structure": "a calculated one from the Alexandria database"}, "ground_state": {"method": "r²SCAN+U", "program": "dft", "energy_above_hull_meV_per_atom": 40, "band_gap_eV": 1.02, "magnetic_order": "antiferromagnetic"}, "run_times": {"this_property": ["HSE06 single point with band energies (20 atoms, 32 k-points, bands at 2 k-points, spin-polarised): 63 s on 16 vCPUs (AMD EPYC)."]}}